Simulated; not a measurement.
{"formula": "LiCaIrH6", "space_group": "F-43m", "property": "Mössbauer parameters", "of": {"nucleus": "193Ir"}, "method": {"name": "r²SCAN", "program": "dft", "known_error": "In our tests its isomer shifts missed 7 measured ones by 0.12 mm/s on average, of a range of 2.5, but none was in an alloy."}, "notes": ["The parameters are for atoms at rest. They are calculated with harder PAW data than usual. Velocities are for the γ ray of 73 keV.", "The isomer shift is against Ir metal, from the density at the nucleus by a straight line that is fitted to the measured shifts of 7 sites. So few sites make the known error itself unsure, and five of them are complex ions, which we calculated in salts of our own choice.", "The values leave out spin–orbit coupling.", "The remaining notes are on the crystal's structure and ground state.", "The gap in r²SCAN is typically 20 to 30% too narrow, by our tests.", "With spin–orbit coupling a gap in r²SCAN is usually too narrow, so it needn't be nearer the real one than the gap without."], "values": {"sites": {"Ir": {"isomer_shift_mm_per_s": 0.58, "quadrupole_splitting_mm_per_s": 0}}}, "structure": {"cell": {"a": 7.002}, "sites": [["Li", "4a", 0, 0, 0], ["Ca", "4b", 0.5, 0.5, 0.5], ["Ir", "4c", 0.25, 0.25, 0.25], ["H", "24g", 0.0125, 0.25, 0.25]], "relaxed_in": "r²SCAN", "starting_structure": "a calculated one, made by putting other elements into a structure from the Materials Project or the Crystallography Open Database and relaxing it with the learned potential PET-OMat"}, "ground_state": {"method": "r²SCAN", "program": "dft", "energy_above_hull_meV_per_atom": 0, "magnetic_order": "none"}, "notes_on_the_results": {"notes": ["By Löwdin's projections, Ir's d orbitals hold 8.07 electrons. These counts move charge from anions to cations, so they compare only between sites with like neighbours, and to about 0.03 electron."]}, "run_times": {"this_property": ["r²SCAN single point with electric field gradients (9 atoms, 432 k-points, 800 eV cutoff): 5 s on 4 vCPUs (AMD EPYC).", "r²SCAN single point (9 atoms, 432 k-points): 3 s on 4 vCPUs (AMD EPYC).", "Together these used 32 vCPU-seconds."]}}